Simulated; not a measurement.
{"formula": "FeNi5", "space_group": "C2/m", "property": "relaxed structure and formation energy", "method": {"name": "r²SCAN", "program": "dft", "known_error": "On magnetic metals in our tests, it missed measured formation enthalpies by 0.08 eV per atom and volumes by 2% on average. Its competing phases and elements may have used one too. Put on one zero, their energies agreed within 0.13 meV per atom in nine of ten, but about one magnetic run in fifty ended in another state."}, "notes": ["A learned potential took the relaxation's first steps, and DFT finished it. No distortion of lower symmetry was looked for, except any that an order of spins or orbitals brings, so the crystal may be unstable against one.", "The hull is built from a list of measured and predicted phases of these elements, in the same method. Most of those were relaxed by a learned potential and then loosely by DFT, which in a few left the potential's cell as it was.", "In our tests the cohesive energies of 22 transition metals missed by 0.4 eV per atom on average, and a compound carries its elements' errors in proportion.", "The states at the Fermi level are averaged over about 0.1 eV.", "A label such as Ni1 counts that element's sites, in the structure's order.", "The formation energy is relative to ferromagnetic bcc Fe and ferromagnetic fcc Ni.", "r²SCAN puts the magnetic metals Cr, Fe and Co too low in energy beside many of their compounds, so one that has been made can seem unstable, most of all where that element is among its competing phases. In our tests, the formation energies of CoSb, Co₂P, Zr₂Co, HfCo₂, FeGe, FeSi and Cr₃Si lay about 0.1 to 0.2 eV per atom above measured ones, but those of Pt's alloys with Cr or Fe (CrPt₃, FePt, FePt₃ and Fe₃Pt) lay about as far below.", "r²SCAN can give a metal moments that are too large, or that the real one lacks, and can choose the wrong order."], "values": {"formation_energy_eV_per_atom": -0.047, "energy_above_hull_meV_per_atom": 41, "cohesive_energy_eV_per_atom": 4.7, "band_gap_eV": 0.0, "states_at_fermi_level_per_eV_per_atom": 0.87, "unenhanced_sommerfeld_coefficient_mJ_per_K2_per_mol_of_atoms": 2.06, "density_g_per_cm3": 9.01, "volume_Å3_per_atom": 10.72, "magnetic_order": "ferromagnetic", "kind_of_order_is_decided_in_this_method": true, "net_moment_μB_per_formula_unit": 6.47, "dimensions_of_bonding": 3, "is_polar": false, "nearest_neighbours_Å": {"Ni–Ni": 2.45, "Fe–Ni": 2.47}, "neighbours": {"Fe": "10 Ni (4 at 2.47, 2 at 2.48 and 4 at 2.49 Å) and 2 Fe at 2.48 Å [cuboctahedron]", "Ni1": "10 Ni (4 at 2.46 and 6 at 2.48 Å) and 2 Fe at 2.48 Å [cuboctahedron]", "Ni2": "10 Ni at 2.45 to 2.50 Å and 2 Fe at 2.49 Å [cuboctahedron]", "Ni3": "10 Ni (3 at 2.46, 6 at 2.48 and 1 at 2.50 Å) and 2 Fe at 2.47 Å [cuboctahedron]"}, "lowest_mixture_of_other_formulas": [{"formula": "FeNi8", "space_group": "I4/mmm", "share_of_atoms": 0.6, "formation_energy_eV_per_atom": -0.06, "structure_is_from": "Alexandria"}, {"formula": "FeNi3", "space_group": "Pm-3m", "share_of_atoms": 0.4, "formation_energy_eV_per_atom": -0.13, "structure_is_from": "the Materials Project"}], "energy_above_that_mixture_meV_per_atom": 41}, "structure": {"cell": {"a": 10.756, "b": 2.478, "c": 4.963, "beta": 103.4}, "sites": [["Fe", "2a", 0, 0, 0], ["Ni", "2c", 0, 0, 0.5], ["Ni", "4i", 0.3318, 0, 0.1668], ["Ni", "4i", 0.3347, 0, 0.6646]], "relaxed_in": "r²SCAN", "before_relaxation": {"source": "a calculated one from the Alexandria database", "space_group": "C2/m", "cell": {"a": 10.873, "b": 2.493, "c": 5.008, "beta": 103.36}, "sites": [["Fe", "2a", 0, 0, 0], ["Ni", "2c", 0, 0, 0.5], ["Ni", "4i", 0.3329, 0, 0.1673], ["Ni", "4i", 0.335, 0, 0.6662]]}}, "notes_on_the_results": {"notes": ["Another structure of this formula, one from Alexandria in space group Cmmm, lies 38 meV per atom below the crystal. That structure has a formation energy of −0.085 eV per atom and 10.7 Å³ per atom, and is listed with 6 atoms in its primitive cell. On its own mesh of k-points, that structure's gap is zero in r²SCAN."]}, "run_times": {"relaxation_and_ground_state": ["The learned potential PET-OMat, first guess at the structure, which DFT may not use (6 atoms): 8 s on 4 vCPUs (AMD EPYC).", "r²SCAN single point, 14 runs: from 9 s (6 atoms, 756 k-points, light settings) to 4.0 min (12 atoms, 384 k-points, spin-polarised, light settings) on 4 vCPUs, summing to 14 min.", "r²SCAN single point (12 atoms, 704 k-points, spin-polarised): 19 s on 16 vCPUs (AMD EPYC).", "r²SCAN relaxation, 2 runs (6 atoms, spin-polarised): 30 s (600 k-points, 6 steps) and 76 s (1,440 k-points, 7 steps) on 4 vCPUs.", "r²SCAN relaxation (12 atoms, 324 k-points, spin-polarised, 6 steps): 14 s on 16 vCPUs (AMD EPYC).", "r²SCAN single point, with its SCF unconverged (6 atoms, 756 k-points, spin-polarised, light settings): 2.7 min on 4 vCPUs (AMD EPYC 9R45).", "r²SCAN single point, 2 runs (spin-polarised, light settings): 20 s (24 atoms, 240 k-points) and 42 s (6 atoms, 756 k-points) on one H100 GPU.", "r²SCAN single point, 2 runs (12 atoms, spin-polarised, light settings): 1.7 min (432 k-points) and 4.6 min (400 k-points) on 4 vCPUs.", "r²SCAN relaxation (12 atoms, 320 k-points, spin-polarised, 7 steps): 16 min on 16 vCPUs (Intel Xeon).", "r²SCAN single point with band energies, 2 runs (6 atoms, 1,440 k-points, bands at 430 k-points, spin-polarised): 56 s to 3.4 min each on 4 vCPUs (AMD EPYC).", "Together these used 6.3 vCPU-hours and 62 s of an H100."]}}